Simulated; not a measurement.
{"formula": "Mg3Cu2Al7", "space_group": "R-3m", "property": "optical response and colour of a metal", "method": {"name": "r²SCAN", "program": "dft", "known_error": "In our tests on 21 metals, its reflectance near 633 nm missed the measured one by 4 percentage points in the median, but by 19 to 28 in copper, TiN and AuAl₂, and in an earlier test by 38 in VN."}, "notes": ["The spectrum is that of independent particles, without local fields or spin–orbit coupling. The free electrons' damping isn't calculated, but taken as 0.1 eV. The transitions between bands are smeared by 0.1 eV, and their lifetimes, which would smooth peaks and dips, are left out.", "A reflectance is a flat surface's at normal incidence, and the colour is that of its mirror reflection in daylight. They and ε are means over polarisations. The film is free-standing and has that mean ε, and the sunlight is AM1.5G. The sphere is far smaller than the wavelength, and a value for a range is a mean over photon energy.", "The lowest plasmon is taken as the first energy at which ε₁ rises through zero with an ε₂ under 2, or under 5 if that zero is sharp. The strongest peak of energy loss can lie far higher. Over 8 eV ε₁ often grazes zero, so the plasmon can be many eV wide, and another zero could have counted. Its energy hasn't been tested against measurement."], "structure": {"cell": {"a": 5.385, "c": 24.589}, "sites": [["Mg", "3a", 0, 0, 0], ["Mg", "6c", 0, 0, 0.1431], ["Cu", "6c", 0, 0, 0.334], ["Al", "3b", 0, 0, 0.5], ["Al", "18h", 0.1647, 0.8353, 0.2541]], "relaxed_in": "r²SCAN", "starting_structure": "a guess, made by putting other elements into another crystal's structure, and relaxing or resizing it with learned potentials"}, "values": {"unscreened_plasma_energy_of_free_electrons_eV": 6.16, "least_unscreened_plasma_energy_over_polarisations_eV": 3.9, "polarisation_of_plasmon_and_onset": "across c", "lowest_plasmon_eV": 14.62, "interband_onset_eV": null, "reflectance_percent": {"450 nm": 81, "550 nm": 80, "633 nm": 79, "650 nm": 79}, "permittivity_at_633_nm": {"ε1": -30, "ε2": 34}, "interband_ε2": {"0.5 eV": 124, "0.75 eV": 80, "1 eV": 60, "1.25 eV": 61, "1.5 eV": 54, "2 eV": 32, "3 eV": 10, "5 eV": 3.1}, "plasmonic_quality_−ε1/ε2_at_633_nm": 0.86, "colour_CIELAB": {"L*": 92, "a*": -1, "b*": -1, "C*": 1}, "sunlight_absorbed_by_an_opaque_piece_percent": 21, "daylight_through_a_10_nm_film_percent": 11, "width_of_hyperbolic_range_eV": 0.0, "absorption_of_a_small_sphere_in_water_um2_per_um3": {"400 to 700 nm": 6.2, "700 to 1350 nm": 2.0}, "mean_interband_ε2_from_800_to_2500_nm": 71}, "ground_state": {"method": "r²SCAN", "program": "dft", "energy_above_hull_meV_per_atom": 81, "magnetic_order": "none"}, "notes_on_the_results": {"notes": ["The free electrons' plasma energy is 6.16 eV (7.0 across c and 3.9 along c). The plasmon is given for light polarised across c, where the crystal conducts best. With the transitions between bands, the lowest plasmon lies at 14.62 eV, where that polarisation's ε₁ rises through zero and ε₂, with the free electrons' part, is 0.23.", "For light polarised across c, the ε₂ of the transitions between bands is already over 1 at 0.3 eV, the lowest energy that is looked at, so no onset is given. A clear window, in which it stays under 1 just above the plasmon, is looked for only where the plasmon lies under 5 eV.", "At 633 nm, depending on the polarisation, it reflects 82% across c and 73% along c, a contrast of 9 points.", "The absorption of a small sphere of it in water has no strong, clear peak between 0.5 and 5 eV, but rises to 96 μm² per μm³ by 5 eV. The sphere's plasmon needs ε₁ near −3.5 and a small ε₂.", "From 0.46 eV to 1.37 eV, ε₁ is negative for one polarisation and positive for another. But to count as hyperbolic it has to be larger in size than ε₂ in both, and no such range is 0.05 eV wide. Within that stretch it comes nearest at 0.92 eV, where ε is −68 + 68i across c and 26 + 67i along c."]}, "run_times": {"this_property": ["r²SCAN single point with independent-particle optics (12 atoms, 320 k-points, 109 bands, k·p interpolation between the k-points): 2.3 min on 4 vCPUs (Intel Xeon)."]}}